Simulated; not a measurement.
{"reaction": "[La(H₂O)₉]³⁺ + C₃H₂O₄²⁻ ⇌ [La(C₃H₂O₄)(H₂O)₈]⁺ + H₂O", "what": "Binding of C₃H₂O₄²⁻, to give La(III) with 1 × malonate, at a net charge of +1", "ligand": {"name": "malonate", "as_a_neutral_molecule": "C₃H₄O₄", "SMILES_without_its_movable_protons,_and_with_its_donors_numbered": "[O-:1]C(=[O:2])CC([O-:3])=[O:4]"}, "about": "An equilibrium in water at 25 °C and infinite dilution, of the sort that decides what wet etches, cleans and polishes dissolve and keep in solution. A complex here has one central atom, and is given in its lowest form found, with whatever number of bound waters that has. Ions and ligands are crossed to fill series, so many of these species would really precipitate, polymerise or react further, or form too slowly to be seen, and none of that is considered.", "series": ["Binding of C₃H₂O₄²⁻, to give M(III) with 1 × malonate, at a net charge of +1", "Binding of L, with a charge of −2, to give La(III) with 1 × L, at a net charge of +1", "Binding of C₃H₂O₄²⁻, to give La(III) with n × malonate, at a net charge of +3 − 2n"], "method": {"solvent": "There are two models of the water, both inside a continuum. The fuller one gives each solute 12 explicit outer waters, beyond any that are bound to its centre. The other has no outer waters. The continuum has no hydrogen bonds, and hydrates small or highly charged ions too weakly, so without outer waters a reaction that neutralises charge is often too favourable by many powers of ten.", "structures": "The learned potential OrbMol-v2, with a cheap continuum and corrections from DFT, searched the number of bound waters, the donors, the protons' places, the shape and the conformation. The lowest forms were then relaxed in B3LYP-D4 by PySCF, in C-PCM water with SMD's radii, with def2-SVP on H to F, def2-TZVP on heavier atoms (less the main groups' f functions), and diffuse functions on N, chalcogens and halogens. They were ranked by their free energy in ωB97M-V, the main method, less 8 kJ/mol for each bound water, which is our estimate of its gain from outer waters. The lowest was given outer waters, as were any close second and any likely form with one or two more bound waters, which may last only among outer ones. The lowest of those was then taken, by that method and the potential's vibrations, or by DFT's own where those were in doubt. It's used in every method. The model with no outer waters uses the form from which that cluster was begun, which needn't be its own lowest. Except under its clusters, a species is described below as it is with no outer waters.", "outer_waters": "The learned potential searched about 250 arrangements of the outer waters on that form, and B3LYP-D4 relaxed the whole of the likeliest cluster in which the solute keeps its protons and ligands. Its vibrations are from one-sided differences of DFT's forces, less the potential's estimate of their anharmonic error. A solute X has the chemical potential of X(H₂O)₁₂, less that of (H₂O)₁₂ at a twelfth of the liquid's concentration. One minimum so stands for the liquid's many arrangements. Bound waters may come off as it relaxes, which leaves more than 12 outer ones, and those further ones are subtracted at water's own chemical potential. The solute's conformation isn't searched again among the waters, so it may keep an inner hydrogen bond that they would really open. A free ligand, or an ion with only water's ligands, usually has the mean of two or three independent searches. Any CCSD(T) value with outer waters is ωB97M-V's, plus what CCSD(T) changes in the reaction without them, in which each proton is for this counted as H₃O⁺ less H₂O. There is none if a species has another form among the waters.", "free_energies": "All methods share the terms for nuclear motion: a rigid rotor with B3LYP-D4's unscaled harmonic vibrations, from differences of its forces, with Grimme's free-rotor entropy for modes under about 100 cm⁻¹. Small imaginary wavenumbers, which waters' nearly free turns often give, count as real. The terms include the spin's multiplicity and the symmetry number, which for a complex and its clusters is that of its donors on the nearest ideal polyhedron, halved if it's chiral and its ligand isn't. A linear complex has the whole molecule's, if that is larger. Other forms, conformers and orbital degeneracy aren't counted. Solutes are at 1 mol/L, and water is the pure liquid.", "stand_ins": "So it searched again, with a closed-shell element standing in for the centre, for the forms and outer waters of [La(H₂O)₉]³⁺, and for the forms and outer waters of [La(C₃H₂O₄)(H₂O)₈]⁺. DFT relaxed both results with the real element, and the second was taken if it was clearly lower or a new form.", "energies": "Final energies are single points by PySCF, in the def2-TZVPD basis with density fitting, in SMD's continuum of water at 25 °C, with SMD18's radii for Br and I and at least 2 Å for each metal. Elements past Kr have def2's scalar-relativistic core potentials, and there is no other relativity, no spin–orbit coupling and no counterpoise correction. The second continuum is C-PCM, with 1.2 times the van der Waals radii (1.32 Å for H, and at least 2.4 Å for metals) and no surface tensions. The values in a vacuum are on the same structures. There most ions with two or more negative charges don't bind their last electrons, which only the basis holds in.", "water": "With outer waters, a water molecule's chemical potential is the step from (H₂O)₁₂ to (H₂O)₁₃, by the means of about 16 searches of each. Without them, it's that of one molecule in the continuum, at 55.34 mol/L.", "properties": "Charges, spins and Wiberg's bond orders are of ωB97M-V's orbitals in SMD, in intrinsic atomic orbitals that are built on the free atoms' Hartree–Fock orbitals. The frontier levels are that calculation's too, where the lowest empty one is often a diffuse state, and the dipole is about the centre of mass.", "tests": "Of 464 species that were searched again with twice the starts, 13 came out over 14 kJ/mol lower with outer waters, which is 2.5 powers of ten in a constant, and 13 as much higher. The largest fall was 25 kJ/mol. Of 925 searches of outer waters on ions that had several, 1 ended over 25 kJ/mol above their middle one, or the lower of two. Such a stray is left out, but wouldn't be noticed in a complex with a ligand, which nearly always has only one. In 189 reactions with no outer waters, ωB97M-V/def2-QZVPPD was 2.9 kJ/mol from the main method on average (4.2% of their free energies' mean size). In 189 reactions with no outer waters, ωB97M-V by Psi4 was 0.9 kJ/mol from the main method on average (1.3% of their free energies' mean size).", "runs": "The runs below include those on rival forms, whose warnings needn't apply to the forms that are used."}, "results": [{"model": "with 12 outer waters", "equation": "[La(H₂O)₉]³⁺ + C₃H₂O₄²⁻ ⇌ [La(C₃H₂O₄)(H₂O)₈]⁺ + H₂O", "known_error": "Against 553 binding constants that were measured, or follow from measured constants, ωB97M-V's values with 12 outer waters were 2.5 powers of ten off on average (50% of their mean size), with a mean error of +1.8. The other methods' average misses were: PBE0-D3(BJ) 3.3, r²SCAN-D4 2.9, CCSD(T) 2.5 (on 131). Between like-charged cases that differ only in the ion or the ligand, the 2741 changes were off by 67% of their measured mean size, and 92% of the 1754 of a power of ten or more had the right sign. Within one oxidation state, the 2708 changes were off by 67% of their measured mean size, and 92% of the 1736 of a power of ten or more had the right sign. The check of ωB97M-V, whose marks were 2 powers of ten, 50% and 85%, was missed. For the 172 with a ligand that we class, like this one, as binding by two donors, the mean error was +2.3, with a standard deviation of 1.8. For the 22 with this case's charges, the mean error was +1.6, with a standard deviation of 1.7. For the 10 with this ion, the mean error was +0.7, with a standard deviation of 3.6. For the 6 with this ligand, the mean error was +1.2, with a standard deviation of 2.1.", "scatter": "Independent searches of one solute's outer waters scatter by about 6 kJ/mol, which here is a standard deviation of about 1.4 in the value.", "log₁₀ K of binding": {"ωB97M-V": 5.6, "PBE0-D3(BJ)": 7.3, "r²SCAN-D4": 6.7}, "agreement": "The 3 methods agree in sign, and span 1.7, or 30% of ωB97M-V's value. They share the structures and the model of the water, whose errors aren't in that spread."}, {"model": "with no outer waters", "equation": "[La(H₂O)₉]³⁺ + C₃H₂O₄²⁻ ⇌ [La(C₃H₂O₄)(H₂O)₈]⁺ + H₂O", "known_error": "Against 553 binding constants that were measured, or follow from measured constants, ωB97M-V's values with no outer waters were 9.3 powers of ten off on average (185% of their mean size), with a mean error of +9.3. The other methods' average misses were: PBE0-D3(BJ) 10.0, r²SCAN-D4 10.1, LC-ωPBE-D3(BJ) 10.4, CCSD(T) 9.1 (on 188). Between like-charged cases that differ only in the ion or the ligand, the 2741 changes were off by 121% of their measured mean size, and 93% of the 1754 of a power of ten or more had the right sign. Within one oxidation state, the 2708 changes were off by 120% of their measured mean size, and 93% of the 1736 of a power of ten or more had the right sign. The check of ωB97M-V, whose marks were 2 powers of ten, 50% and 85%, was missed. For the 172 with a ligand that we class, like this one, as binding by two donors, the mean error was +9.8, with a standard deviation of 4.6. For the 22 with this case's charges, the mean error was +14.4, with a standard deviation of 6.3. For the 10 with this ion, the mean error was +6.9, with a standard deviation of 5.5. For the 6 with this ligand, the mean error was +11.8, with a standard deviation of 3.9.", "log₁₀ K of binding": {"ωB97M-V": 8.7, "PBE0-D3(BJ)": 9.3, "r²SCAN-D4": 9.9, "LC-ωPBE-D3(BJ)": 8.2}, "agreement": "The 4 methods agree in sign, and span 1.7, or 20% of ωB97M-V's value. They share the structures and the model of the water, whose errors aren't in that spread.", "in_another_continuum": {"ωB97M-V in C-PCM": 17.5}}], "free_energy's_parts_kJ_per_mol": {"ωB97M-V energy in a vacuum": -2137.7, "ωB97M-V SMD solvation": 2036.6, "B3LYP-D4 nuclear motion, with spin and symmetry": 51.7, "total with no outer waters": -49.5, "ωB97M-V change to the model with outer waters": 17.5, "total with 12 outer waters": -31.9}, "species": [{"species": "[La(H₂O)₉]³⁺", "spin": "singlet", "coordination_number": 9, "shape": "tricapped trigonal prismatic", "bonds_to_the_centre": [{"donor": "H₂O", "B3LYP-D4_lengths_Å": [2.641, 2.646, 2.65, 2.651, 2.655, 2.655, 2.656, 2.662, 2.664], "ωB97M-V_bond_orders": [0.26, 0.25, 0.25, 0.25, 0.25, 0.25, 0.24, 0.24, 0.24]}], "ωB97M-V_charges_e": {"La": 1.75, "H₂O, on average": 0.14}, "most_positive_proton": {"on": "O", "ωB97M-V_charge_e": 0.426, "B3LYP-D4_bond_length_Å": 0.97}, "ωB97M-V_levels_eV": {"highest filled": -12.187, "lowest empty": 0.184}, "ωB97M-V_dipole_D": 1.79, "ωB97M-V_SMD_solvation_energy_kJ_per_mol": -1807.2, "B3LYP-D4_zero_point_energy_kJ_per_mol": 554.2, "symmetry_number": 6, "searched": {"relaxations by the learned potential": 528, "constitutions ranked by DFT": 21, "forms that DFT began to relax": 13}, "other_forms": [{"form": "[La(H₂O)₈]³⁺", "spin": "singlet", "shape": "square antiprismatic", "donors": {"H₂O": 8}, "free_energy_above_it_with_no_outer_waters_kJ_per_mol": {"ωB97M-V": 7.3, "PBE0-D3(BJ)": 3.0, "r²SCAN-D4": 10.3, "LC-ωPBE-D3(BJ)": 1.9}}, {"form": "[La(H₂O)₁₀]³⁺", "spin": "singlet", "shape": "bicapped square antiprismatic", "donors": {"H₂O": 10}, "free_energy_above_it_with_no_outer_waters_kJ_per_mol": {"ωB97M-V": 26.3, "PBE0-D3(BJ)": 30.6, "r²SCAN-D4": 25.0, "LC-ωPBE-D3(BJ)": 33.5}}], "forms_compared_with_outer_waters": {"about": "Each is from its own search, and as DFT left it. Their free energies are by ωB97M-V and the learned potential's vibrations, and are unsure by about 10 kJ/mol. ", "forms": [{"form": "[La(H₂O)₉]³⁺", "spin": "singlet", "shape": "capped square antiprismatic", "donors": {"H₂O": 9}, "free_energy_kJ_per_mol": 0}, {"form": "[La(H₂O)₈]³⁺", "spin": "singlet", "shape": "dodecahedral", "donors": {"H₂O": 8}, "free_energy_kJ_per_mol": 6}]}, "its_clusters_with_outer_waters": [{"hydrogen_bonds_given_to_the_outer_waters": 17, "hydrogen_bonds_taken_from_them": 7, "ωB97M-V_charge_on_them_e": 0.63, "B3LYP-D4_bonds_to_the_centre_Å": {"H₂O": [2.608, 2.65, 2.668, 2.682, 2.689, 2.706, 2.726, 2.734, 2.77]}, "ωB97M-V_chemical_potential_less_that_with_no_outer_waters_kJ_per_mol": 7.0}, {"hydrogen_bonds_given_to_the_outer_waters": 17, "hydrogen_bonds_taken_from_them": 4, "ωB97M-V_charge_on_them_e": 0.75, "B3LYP-D4_bonds_to_the_centre_Å": {"H₂O": [2.608, 2.616, 2.645, 2.663, 2.668, 2.675, 2.704, 2.715, 2.719]}, "ωB97M-V_chemical_potential_less_that_with_no_outer_waters_kJ_per_mol": -7.0}]}, {"species": "C₃H₂O₄²⁻", "spin": "singlet", "ωB97M-V_most_negative_donor's_charge_e": -0.79, "ωB97M-V_levels_eV": {"highest filled": -9.178, "lowest empty": 1.145}, "ωB97M-V_dipole_D": 4.65, "ωB97M-V_SMD_solvation_energy_kJ_per_mol": -908.0, "B3LYP-D4_zero_point_energy_kJ_per_mol": 134.9, "symmetry_number": 1, "searched": {"relaxations by the learned potential": 176, "constitutions ranked by DFT": 1, "forms that DFT began to relax": 2}, "its_clusters_with_outer_waters": [{"hydrogen_bonds_given_to_the_outer_waters": 0, "hydrogen_bonds_taken_from_them": 9, "ωB97M-V_charge_on_them_e": -0.65, "ωB97M-V_chemical_potential_less_that_with_no_outer_waters_kJ_per_mol": -29.5}, {"hydrogen_bonds_given_to_the_outer_waters": 0, "hydrogen_bonds_taken_from_them": 9, "ωB97M-V_charge_on_them_e": -0.65, "ωB97M-V_chemical_potential_less_that_with_no_outer_waters_kJ_per_mol": -34.2}, {"hydrogen_bonds_given_to_the_outer_waters": 0, "hydrogen_bonds_taken_from_them": 9, "ωB97M-V_charge_on_them_e": -0.63, "ωB97M-V_chemical_potential_less_that_with_no_outer_waters_kJ_per_mol": -34.3}]}, {"species": "[La(C₃H₂O₄)(H₂O)₈]⁺", "spin": "singlet", "coordination_number": 9, "shape": "capped square antiprismatic", "bonds_to_the_centre": [{"donor": "carboxyl O of C₃H₂O₄", "B3LYP-D4_lengths_Å": [2.571], "ωB97M-V_bond_orders": [0.31]}, {"donor": "H₂O", "B3LYP-D4_lengths_Å": [2.639, 2.651, 2.661, 2.664, 2.673, 2.677, 2.681, 2.682], "ωB97M-V_bond_orders": [0.26, 0.26, 0.25, 0.25, 0.24, 0.23, 0.24, 0.22]}], "ωB97M-V_charges_e": {"La": 1.7, "C₃H₂O₄": -1.52, "H₂O, on average": 0.1}, "most_positive_proton": {"on": "O", "ωB97M-V_charge_e": 0.425, "B3LYP-D4_bond_length_Å": 0.97}, "ωB97M-V_levels_eV": {"highest filled": -9.681, "lowest empty": 0.322}, "ωB97M-V_dipole_D": 33.42, "ωB97M-V_SMD_solvation_energy_kJ_per_mol": -647.8, "B3LYP-D4_zero_point_energy_kJ_per_mol": 645.5, "symmetry_number": 1, "searched": {"relaxations by the learned potential": 880, "constitutions ranked by DFT": 128, "forms that DFT began to relax": 26}, "other_forms": [{"form": "[La(C₃H₂O₄)(H₂O)₆]⁺", "spin": "singlet", "shape": "square antiprismatic", "donors": {"carboxyl O of C₃H₂O₄": 2, "H₂O": 6}, "free_energy_above_it_with_no_outer_waters_kJ_per_mol": {"ωB97M-V": -13.0, "PBE0-D3(BJ)": -10.6, "r²SCAN-D4": -3.4, "LC-ωPBE-D3(BJ)": -17.7}}, {"form": "[La(C₃H₂O₄)(H₂O)₇]⁺", "spin": "singlet", "shape": "square antiprismatic", "donors": {"carboxyl O of C₃H₂O₄": 1, "H₂O": 7}, "free_energy_above_it_with_no_outer_waters_kJ_per_mol": {"ωB97M-V": -4.0, "PBE0-D3(BJ)": -8.8, "r²SCAN-D4": -2.7, "LC-ωPBE-D3(BJ)": -9.5}}], "B3LYP-D4_harmonic_wavenumbers_cm⁻¹": "32i 31 34 46 51 60 73 83 85 93 101 102 107 114 118 124 127 137 138 159 163 178 181 184 193 197 203 209 219 226 238 241 249 251 256 264 272 288 307 314 329 345 350 356 367 411 414 426 444 463 496 559 601 605 617 693 765 805 882 890 957 963 973 1177 1277 1375 1403 1443 1546 1563 1566 1569 1569 1572 1576 1595 1611 1621 3065 3122 3154 3198 3364 3718 3760 3762 3763 3766 3813 3814 3816 3821 3839 3840 3843 3846", "B3LYP-D4_atoms_Å": "La 0.000 0.000 0.000; O 4.842 -2.267 1.024; C 3.775 -2.546 0.436; O 3.441 -2.061 -0.702; C 2.792 -3.520 1.085; C 1.408 -2.913 1.309; O 1.331 -1.652 1.454; O 0.414 -3.682 1.351; H 2.686 -4.410 0.447; H 3.174 -3.853 2.062; O -2.326 1.240 0.384; O 0.574 2.425 0.987; O 0.354 1.709 -2.024; O 0.965 -1.819 -1.651; O -1.711 -0.388 -2.021; O 2.590 0.499 -0.359; O -0.514 0.131 2.629; O -1.579 -2.039 0.613; H -2.275 2.048 0.918; H -2.771 1.508 -0.436; H 0.079 2.669 1.785; H 0.432 3.157 0.367; H 0.949 2.462 -1.885; H -0.446 2.085 -2.422; H 1.885 -2.044 -1.328; H 0.474 -2.654 -1.657; H -1.312 -0.946 -2.708; H -2.538 -0.837 -1.785; H 2.815 1.070 -1.108; H 3.039 -0.365 -0.534; H -1.440 -0.034 2.869; H -0.036 -0.678 2.883; H -2.046 -2.442 -0.134; H -0.940 -2.734 0.937", "forms_compared_with_outer_waters": {"about": "Each is from its own search, and as DFT left it. Their free energies are by ωB97M-V and the learned potential's vibrations, and are unsure by about 10 kJ/mol. ", "forms": [{"form": "[La(C₃H₂O₄)(H₂O)₈]⁺", "spin": "singlet", "shape": "tricapped trigonal prismatic", "donors": {"carboxyl O of C₃H₂O₄": 1, "H₂O": 8}, "free_energy_kJ_per_mol": 0}, {"form": "[La(C₃H₂O₄)(H₂O)₆]⁺", "spin": "singlet", "shape": "dodecahedral", "donors": {"carboxyl O of C₃H₂O₄": 2, "H₂O": 6}, "free_energy_kJ_per_mol": 2}]}, "its_clusters_with_outer_waters": [{"hydrogen_bonds_given_to_the_outer_waters": 12, "hydrogen_bonds_taken_from_them": 9, "ωB97M-V_charge_on_them_e": 0.2, "B3LYP-D4_bonds_to_the_centre_Å": {"carboxyl O of C₃H₂O₄": [2.58], "H₂O": [2.644, 2.659, 2.681, 2.687, 2.697, 2.699, 2.718, 2.726]}, "ωB97M-V_chemical_potential_less_that_with_no_outer_waters_kJ_per_mol": -24.2}], "the_first_cluster's_B3LYP-D4_atoms_Å": "La 0.000 0.000 0.000; O 4.093 -4.335 0.296; C 3.621 -3.245 0.695; O 3.739 -2.143 0.064; C 2.809 -3.217 1.995; C 1.381 -2.813 1.648; O 1.082 -1.584 1.725; O 0.581 -3.702 1.246; H 2.824 -4.209 2.461; H 3.247 -2.469 2.669; O -2.554 0.834 0.014; O -0.020 2.653 0.486; O 0.841 1.308 -2.157; O 1.399 -1.685 -1.481; O -1.215 -0.544 -2.370; O 2.655 0.398 0.285; O -0.981 0.417 2.509; O -1.467 -2.223 0.307; H -2.691 1.544 0.668; H -2.811 1.218 -0.851; H -0.772 2.861 1.084; H -0.242 3.099 -0.359; H 1.806 1.498 -2.184; H 0.377 2.168 -2.251; H 2.264 -1.849 -1.053; H 1.012 -2.583 -1.580; H -0.469 -0.381 -2.970; H -1.448 -1.498 -2.471; H 3.073 0.785 -0.520; H 3.068 -0.491 0.394; H -1.596 -0.332 2.708; H -0.213 0.339 3.123; H -1.776 -2.604 -0.543; H -0.787 -2.863 0.654; O -2.705 -1.693 2.686; H -3.626 -1.403 2.607; H -2.434 -1.954 1.773; O 4.089 -0.571 -3.802; H 3.231 -0.969 -4.015; H 4.546 -1.234 -3.219; O 3.187 -4.969 -2.222; H 3.625 -4.725 -1.371; H 3.476 -4.289 -2.850; O -1.742 -3.209 -2.271; H -0.924 -3.748 -2.148; H -2.389 -3.774 -2.719; O -2.231 2.731 2.129; H -1.826 1.924 2.536; H -2.545 3.292 2.854; O 0.596 -4.376 -1.487; H 1.493 -4.658 -1.792; H 0.650 -4.319 -0.510; O 2.290 2.362 2.154; H 1.490 2.680 1.690; H 2.607 1.662 1.537; O -2.801 1.667 -2.605; H -3.571 1.658 -3.191; H -2.326 0.813 -2.742; O 1.461 0.220 3.780; H 1.779 1.028 3.315; H 1.552 -0.490 3.106; O 3.563 1.431 -2.080; H 3.815 0.736 -2.747; H 4.154 2.186 -2.220; O -0.827 3.493 -2.050; H -0.804 4.303 -2.579; H -1.621 2.984 -2.341; O 5.375 -2.197 -2.075; H 4.780 -2.228 -1.276; H 5.493 -3.122 -2.337"}], "run_times": ["a search by a learned potential (OrbMol-v2, with a cheap continuum), with single points by B3LYP-D4 in C-PCM water in PySCF, 3 runs (3 to 31 atoms): 18 to 610 s each on 8 vCPUs (AMD EPYC).", "relaxation of the likeliest forms by B3LYP-D4 in C-PCM water, in PySCF, 6 runs (25 to 31 atoms): 251 to 1,680 s each on 8 vCPUs (AMD EPYC, Intel Xeon).", "a search by a learned potential (OrbMol-v2, with a cheap continuum), with single points and forces by B3LYP-D4 in C-PCM water in PySCF (31 atoms): 472 s on 8 vCPUs (AMD EPYC).", "a search by a learned potential (OrbMol-v2, with a cheap continuum and a closed-shell stand-in for the centre), with single points by B3LYP-D4 in C-PCM water in PySCF (28 atoms): 480 s on 8 vCPUs (AMD EPYC).", "a search by a learned potential (OrbMol-v2, with a cheap continuum and a closed-shell stand-in for the centre), with single points and forces by B3LYP-D4 in C-PCM water in PySCF (31 atoms): 455 s on 8 vCPUs (Intel Xeon).", "relaxation of the likeliest forms by B3LYP-D4 in C-PCM water, in PySCF, 2 runs (3 to 9 atoms): 17 to 71 s each on 4 vCPUs (AMD EPYC).", "vibrations by B3LYP-D4 in C-PCM water, in PySCF, 2 runs (3 to 9 atoms): 5 to 139 s each on 4 vCPUs (AMD EPYC).", "def2-TZVPD single points in PySCF, in four functionals in SMD water, and in ωB97M-V also in C-PCM and a vacuum, 10 runs (3 to 28 atoms): 11 to 1,351 s each on 4 vCPUs (AMD EPYC, Intel Xeon).", "def2-TZVPD single points in PySCF, with no result as it ran out of memory, 2 runs: 41 to 49 s each on 4 vCPUs (AMD EPYC, Intel Xeon).", "def2-TZVPD single points in PySCF, in four functionals in SMD water, and in ωB97M-V also in C-PCM and a vacuum, 9 runs (28 to 34 atoms): 718 to 1,623 s each on 8 vCPUs (AMD EPYC, Intel Xeon).", "vibrations by B3LYP-D4 in C-PCM water, in PySCF, 6 runs (25 to 31 atoms): 797 to 2,004 s each on 16 vCPUs (AMD EPYC, Intel Xeon).", "a search of outer waters by a learned potential (OrbMol-v2, with a cheap continuum), 9 runs (45 to 70 atoms): 668 to 1,617 s each on 32 vCPUs (AMD EPYC, Intel Xeon).", "relaxation with outer waters by B3LYP-D4 in C-PCM water, in PySCF, 11 runs (45 to 64 atoms): 764 to 1,263 s each on 16 vCPUs (AMD EPYC, Intel Xeon).", "a search of outer waters by a learned potential (OrbMol-v2, with a cheap continuum), with a closed-shell stand-in for the centre, 6 runs (61 to 70 atoms): 1,634 to 3,152 s each on 32 vCPUs (AMD EPYC).", "def2-TZVPD single points in PySCF, in three functionals in SMD water, 5 runs (61 to 64 atoms): 777 to 1,400 s each on 32 vCPUs (AMD EPYC, Intel Xeon).", "vibrations with outer waters by B3LYP-D4 in C-PCM water, in PySCF, 14 runs (45 to 70 atoms): 1,426 to 3,624 s each on 32 vCPUs (AMD EPYC, Intel Xeon).", "def2-TZVPD single points in PySCF, in three functionals in SMD water, 3 runs (45 atoms): 601 to 664 s each on 16 vCPUs (AMD EPYC).", "a search by a learned potential (OrbMol-v2, with a cheap continuum), with single points and forces by B3LYP-D4 in C-PCM water in PySCF, 2 runs (34 atoms): 986 to 1,482 s each on 16 vCPUs (AMD EPYC).", "relaxation of the likeliest forms by B3LYP-D4 in C-PCM water, in PySCF, 3 runs (34 atoms): 474 to 2,368 s each on 16 vCPUs (AMD EPYC, Intel Xeon).", "a search by a learned potential (OrbMol-v2, with a cheap continuum and a closed-shell stand-in for the centre), with single points and forces by B3LYP-D4 in C-PCM water in PySCF, 2 runs (34 atoms): 1,256 to 1,401 s each on 16 vCPUs (AMD EPYC).", "vibrations by B3LYP-D4 in C-PCM water, in PySCF, 2 runs (34 atoms): 1,026 to 1,310 s each on 32 vCPUs (AMD EPYC).", "relaxation with outer waters by B3LYP-D4 in C-PCM water, in PySCF, 4 runs (64 to 70 atoms): 909 to 1,787 s each on 32 vCPUs (AMD EPYC).", "def2-TZVPD single points in PySCF, in three functionals in SMD water (70 atoms): 1,318 s on 60 vCPUs (Intel Xeon)."]}